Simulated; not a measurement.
{"formula": "C12H16FeN6O2S2", "space_group": "P-1", "property": "Mössbauer parameters", "of": {"nucleus": "57Fe"}, "method": {"name": "r²SCAN+rVV10", "program": "dft", "known_error": "In our tests its isomer shifts missed 37 measured ones by 0.07 mm/s on average, and its splittings were typically a quarter off, but far more in FeSi, FeP and FeSe and where d orbitals are nearly degenerate."}, "notes": ["The parameters are for atoms at rest. Velocities are for the γ ray of 14.41 keV. The splitting has the sign of eQVzz, for the excited level's tabulated quadrupole moment Q of +160 mb (Stone, IAEA, INDC(NDS)-0833, 2021).", "The isomer shift is against α-iron, at room temperature, from the density at the nucleus by a straight line that is fitted to the measured shifts of 37 sites."], "caution": "The crystal's structure or ground state is in some doubt; see the notes after the results.", "structure": {"cell": {"a": 6.74, "b": 7.611, "c": 9.047, "alpha": 108.07, "beta": 113.39, "gamma": 98.07}, "sites": [["Fe", "1a", 0, 0, 0], ["C", "2i", 0.0987, 0.294, 0.8804], ["C", "2i", 0.1258, 0.8177, 0.7097], ["C", "2i", 0.1893, 0.4789, 0.8988], ["C", "2i", 0.303, 0.3918, 0.1784], ["C", "2i", 0.4007, 0.5755, 0.1957], ["C", "2i", 0.4272, 0.2712, 0.6299], ["O", "2i", 0.2873, 0.9782, 0.1655], ["N", "2i", 0.0584, 0.8771, 0.8107], ["N", "2i", 0.1504, 0.2512, 0.0222], ["N", "2i", 0.3374, 0.6201, 0.0548], ["H", "2i", -0.0206, 0.1804, 0.7535], ["H", "2i", 0.1396, 0.5134, 0.7841], ["H", "2i", 0.2977, 0.1843, 0.6436], ["H", "2i", 0.3247, 0.8611, 0.1113], ["H", "2i", 0.3442, 0.358, 0.2927], ["H", "2i", 0.3452, 0.3348, 0.5382], ["H", "2i", 0.4307, 0.0844, 0.2343], ["H", "2i", 0.5059, 0.1722, 0.5736], ["S", "2i", 0.218, 0.7336, 0.5691]], "relaxed_in": "r²SCAN+rVV10", "starting_structure": "a measured one from the Crystallography Open Database"}, "values": {"sites": {"Fe": {"isomer_shift_mm_per_s": 0.42, "quadrupole_splitting_mm_per_s": 0.99, "Vzz_1e21_V_per_m2": 5.79, "asymmetry": 0.41, "Vzz_axis": "at 74° to its shortest bond (to N)"}}}, "ground_state": {"method": "r²SCAN+rVV10", "program": "dft", "energy_above_hull_meV_per_atom": 209, "magnetic_order": "none", "kind_of_order_is_decided_in_this_method": false}, "notes_on_the_results": {"notes": ["By Löwdin's projections, Fe's d orbitals hold 6.55 electrons, and dxy + dx²−y² − (dxz + dyz)/2 − dz² is +0.06, with z along the axis of Vzz. These counts move charge from anions to cations, so they compare only between sites with like neighbours, and to about 0.03 electron. A positive imbalance makes Vzz more positive, but uneven p orbitals, which aren't counted, often outweigh it.", "The remaining notes are on the crystal's structure and ground state.", "Its volume ends 12% smaller and its cell's b ends 6% shorter than in the measured structure from which it began. The calculation leaves out thermal and zero-point expansion.", "An atom of Fe has a shortest bond of 1.90 Å, against 2.11 in the starting structure. So it may have ended in a lower spin state than the real crystal's, and then the structure, moments and gap aren't the real one's.", "With one of its ions in another spin state, the crystal lies about as low, and the real one may be in that state.", "In our tests on crystals of molecules, so narrow a gap in r²SCAN+rVV10 was typically 40 to 50% narrower than HSE06's."]}, "run_times": {"this_property": ["r²SCAN+rVV10 single point with electric field gradients (39 atoms, 112 k-points): 18 s on 16 vCPUs (AMD EPYC).", "r²SCAN+rVV10 single point (39 atoms, 112 k-points): 31 s on 16 vCPUs (AMD EPYC).", "Together these used 13 vCPU-minutes."]}}